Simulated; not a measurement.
{"film": "Cu", "face": "Cu(111)", "precursor": "[CuCl]3", "co_reactants": ["O2", "H2"], "about": "A calculated cycle of thermal atomic layer deposition (ALD), in growth on one face of the film itself, so it says nothing of nucleation on another material. Its values are calculated, and use a measurement only where they say so. The precursor and the process may never have been tried, and volatility wasn't calculated. * marks an adsorbed species, (g) a gas and (s) a solid. Formulas show which atoms are joined, and no multiple bonds.", "caveat": "In rev-vdW-DF2's tests of this slab with Cl, CO and an adatom, a finer k-mesh than the energies' moved an energy of adsorption by up to 0.02 eV (1.4%), a wider cell (where the site was the same) by 0.03 eV (2.2%), and more held layers by 0.04 eV (3.0%), where the percentages are of those energies' mean size.", "series": ["Thermal ALD on Cu(111) with O2 and then H2, in which the metal's precursor changes", "Thermal ALD on Cu(111) from [CuCl]3, in which the co-reactant changes", "Thermal ALD from [CuCl]3 and O2 and then H2, in which the film or its face changes"], "conditions": "[CuCl]3 at 10 Pa for 2 s, then O2 at 100 Pa for 10 s, then H2 at 100 Pa for 10 s, each followed by 5 s in vacuum. Single CuCl units are in equilibrium with larger molecules, which are taken to land as such units with no barrier.", "method": {"slab": "The slab was cut from the crystal at rev-vdW-DF2's lattice (a = 3.608 Å), and is 6.2 Å thick, with its lowest 50% of atoms held.", "dft": "Plane-wave PAW DFT in our DFT code. Each adsorbed fragment and each step was calculated alone on a slab about 11 to 14 Å wide. Learned potentials proposed poses and paths, and rev-vdW-DF2 gave the structures and the adsorbates' harmonic vibrations. r²SCAN+rVV10, optB88-vdW and RPBE are single points on those. optB88-vdW is close kin to rev-vdW-DF2, so their agreement shows little. RPBE has no dispersion, and can leave a molecule unbound on those structures, which acts as a false barrier to its landing, so its kinetics means little for bulky precursors.", "network": "The steps were listed by rule: the loss of each ligand, the scissions of small fragments, chosen transfers of H and of ligands, and the ways to volatile products. A step outside that list may be faster. A metal complex or silane that any of our cycles doses is taken only in the pose in which it lands, even where a step makes it on the face. Some have a form that is lower by 0.2 to about 2 eV, so such a step can be far too slow.", "rates": "Harmonic transition-state theory, on the adsorbates' own modes less a saddle's lowest, with those under 50 cm⁻¹ raised to that, and ideal gases with their full entropy. There's no tunnelling, and equivalent paths count once. Diffusion and a molecule's landing in its adsorbed state are assumed to have no barrier. An atom joins or leaves a solid, with no barrier, as a bare adatom. On a flat face a lone one usually lies well above the solid, so the last ligand may leave more easily at a real step or island. A metal atom can also do so with one of the face's O, as at a kink, and in a further run with one halogen. Either can give etching, which may or may not be real. Where DFT's layers of a compound film's own elements, or of Al or Zn, gather into islands, atoms also pass straight between those and the solids, which can speed etching as well as growth, though a step's values are a lone adatom's. Other atoms first have to leave theirs.", "simulation": "Our own mean-field rate equations, with 15 sites a nm² and nothing fitted to measurements, ran from the clean face for up to 100 cycles. Residues can go on building up for thousands, so even a growth that isn't marked as still changing may later fall, or stop. By-products never return, one with a metal, Si or B but no C or H leaves no faster than its vapour pressure in that functional allows (where it isn't also a reactant, and the calculated solids and 100 Pa of O2 can make it up; RPBE's is often many powers of ten above the others', and can give false etching), and the face keeps its structure. In a cycle, residues stay on top and block the face, and a solid that their chemical potentials favour is only noted. The precursor was also run by itself, on the steps that all its cycles on this face share, and once more with its metal's carbides, nitrides, oxides and phosphides free to grow and one atomic layer of the film within reach. Any carbon of its own can also become graphite, with no barrier, in a third such run, and in no other. In those three its own O, and its N except on a nitride, are crowded as its other fragments are. No other solid has a surface of its own, so the model can miss the growth of an oxide that ends a real window. The cycles ended sooner only where they repeated exactly, or were very slow to integrate. Any others are marked as still changing if their deposit varied by over 5% plus 0.005 atoms a nm² in the last 30, unless they swing. A swing's mean can depend on the time steps. Bare foreign adatoms that are under 1e-20 a site name no solid, unless the face also holds islands of them, or bare carbon chains.", "crowding": "A fragment's binding weakens as in DFT's layers of it, or of one with the same two or more atoms other than H, and steeply beyond the densest, which a small cell can make too sharp for a large ligand. Any other, and NH3, is raised by the layer's spreading pressure times its van der Waals footprint, and if it's volatile by at most its binding. Any attraction in DFT's layers is left out, unless single atoms gather into islands. A gas with a calculated vapour pressure counts as volatile above 1e-4 Pa, a sharp switch that can itself start or stop the growth. Only this cycle's own layers lend their curves, so another cycle on this face may crowd the same fragment differently. A molecule that may lie on top of the layer takes almost no room, so one that evaporates slowly can pile up past a layer. A metal complex's saddle is raised as its reactants are, and any other by the mean of its two sides. There are no hydrogen bonds between unlike species, so NH3 and H2O are hindered too much. In 5678 of our rev-vdW-DF2 calculations of a fragment or a saddle in a layer of another, made after this rule was chosen, the mean rise was 0.52 eV, and 0.80 eV by this rule, whose mean error was 0.50 eV (77% of the rises' mean size). 40% of those layers were of O, CO, Cl or F, and 75% on pure metals. A full layer can jam, since a step's products need their whole size in it, which can give a false lack of growth. Growth can be very sensitive to those sizes: making one residue 7% smaller cut one cycle's a hundredfold, and giving fragments that differ only in H their own sizes, in place of one, moved some onsets by over 200 K, in several functionals alike. The model also assumes that H crowds only H, that bare metal atoms crowd only each other, that a co-reactant's own O, N, halogen, Si, B, Al or Zn species crowd only each other (but for O beside a halide or oxide precursor), and that all the rest crowd each other. In DFT's layers those groups do crowd each other. The assumption stands in for a real layer's defects and for reactions on top of it, so the groups' amounts can add up to more than a real face holds. One further run has a single group."}, "checks_against_measurements": ["This model missed our pass mark against published processes (70% of each outcome right, and temperatures within 50 K, better than guessing their median and 75% in order). So did an earlier version, whose cases guided its changes. It ran at its own doses, on flat faces, and is fitted to no case, but wasn't built blind to any. Growth counted, self-limited or not, at any temperature that the paper tried, unless one foreign solid stayed favoured. The figures are rev-vdW-DF2's. Its new cases are too few for a pass. Of 6 processes that grew the metal, it grew it in 3, but all of those are just old cases with one more dose. In 6 that grew an oxide or a nitride, it grew no metal, but nothing else either. For 7 precursors, its temperatures of decomposition were a mean 219 K from the published ones (42% of the absolute temperature; +162 K with its sign), or 120 K (23%; +40 K) if their carbon can become graphite, against 85 K for guessing their median. Many of the published ones are only upper bounds, and one is disputed. On the old cases, which are no test of the changes, it grew the metal in 19 of the 24 that did (RPBE in 4, and rev-vdW-DF2 in 2 if every adsorbate crowds every other), and wrongly in 3 of the 11 that didn't. It was off by 78 K (16%; +58 K) in 18 lowest reported temperatures of growth, against 47 K for guessing, and by 267 K (50%; +255 K) in 8 of decomposition, or 126 K (24%; +37 K) with graphite, against 86 K. Temperatures outside 50 to 650 °C count as those ends, and without graphite 9 of the 15 precursors didn't decompose below 650 °C. Most of the processes that grew the metal burn the ligands of Ru, Rh or Ir, and none confirms the model's growth from a chloride, or of a silicide or an aluminide.", "The model also missed our pass mark on published processes for Co, Cu, Ni, Pt, W and four nitrides, with no silicide or aluminide among them. They were listed beforehand, but the model was then changed after runs on closely related cycles, and a few weren't calculated. In rev-vdW-DF2 it grew the metal in 13 of 15 that did (7 if every adsorbate crowds every other, and 4 in RPBE), though two of those were only a Cu precursor's own decomposition. The count stayed at 13 until more of nitrogen's steps were added, which made it 14, but that came after these results had been seen, so the gain is no test. It grew the metal in just 2 of 12 more that had been set aside as poorer tests. It grew a conducting nitride in 2 of 10 that did, and only from 450 °C. Of 28 that gave an oxide, another nitride or nothing, it wrongly grew the conductor in 11 (4 with that crowding), and nothing in 14. With O₂ or O₃ as the only co-reactant, all 12 processes of Co, Cu, Ni and W really gave oxides, but it gave the metal in 7. It was off by a mean 122 K (23% of the absolute temperature; +89 K with its sign) in 11 lowest reported temperatures of growth, most of all on the nitrides, against 79 K for guessing their median. In 11 temperatures of decomposition, many only bounds and none on Cu or Ni, it was off by 264 K (51%; +264 K), or 135 K (26%; +84 K) with graphite, against 66 K. Those figures count as 650 °C the 2 that didn't grow below that, and the 7 that didn't decompose (1 with graphite).", "Against the tabulated enthalpies of 26 whole reactions of 12 precursors (halides, carbonyls and RuO₄), for each molecule of precursor, the mean absolute error was 1.57 eV (47% of the mean size) in rev-vdW-DF2, 1.59 (47%) in r²SCAN+rVV10, 1.94 (57%) in optB88-vdW and 1.76 (52%) in RPBE. Every one was too far uphill in every method, so the methods' spread doesn't show this error. VASP repeated three of them in all but RPBE, and was a further 0.05 to 0.36 eV uphill (2% to 13% of the error). In rev-vdW-DF2, 93 differences between them of over 0.3 eV (5.1 on average) were 15% off, and 95% had the right sign. So rev-vdW-DF2 missed our pass mark (0.5 eV and 15%). For 3 that burn two precursors' ligands, the mean absolute error was 5.53 eV (8.9% of the mean size) in rev-vdW-DF2, 4.46 (7.1%) in r²SCAN+rVV10, 5.67 (9.1%) in optB88-vdW and 4.88 (7.8%) in RPBE. So rev-vdW-DF2 missed our pass mark (the same).", "Against 15 barriers of small molecules on Ru, Rh, Ir and NiAl, derived from measurements (three are those of functionals that match molecular beams, one of them RPBE), the mean absolute error was 0.41 eV (46% of the mean size) in rev-vdW-DF2, 0.50 (55%) in r²SCAN+rVV10, 0.35 (39%) in optB88-vdW and 0.16 (18%) in RPBE. On average rev-vdW-DF2 put the 7 from the gas 0.56 eV (77%) too low, the 5 splittings on the surface 0.29 eV (31%) too low and the 3 recombinations 0.28 eV (22%) too high. In rev-vdW-DF2, 29 differences between them of over 0.2 eV (0.87 on average) were 58% off, and 86% had the right sign. So rev-vdW-DF2 missed our pass mark (0.2 eV and 25%, with differences under 50% off and 85% right in sign). RPBE met it. Trends between faces are barely tested. No measured case had a halogen, a precursor or a large ligand, or was on Mo or a silicide.", "Against 9 binding energies of H, O and small molecules on Ru, Rh and Ir, derived from measurements, the mean absolute error was 0.33 eV (29% of the mean size) in rev-vdW-DF2, 0.49 (43%) in r²SCAN+rVV10, 0.33 (29%) in optB88-vdW and 0.29 (25%) in RPBE. In rev-vdW-DF2, all of them were too strong. RPBE's error is mostly that of NH₃ and two alkanes, which it binds too weakly or not at all. In rev-vdW-DF2, 7 differences between them of over 0.2 eV (0.61 on average) were 25% off, and 100% had the right sign. So rev-vdW-DF2 missed our pass mark (0.2 eV and 25%, with differences under 50% off and 85% right in sign). Trends between faces are barely tested. No measured case had a halogen, a precursor or a large ligand, or was on Mo or a compound."], "this_network": {"fragments": 12, "steps": {"with a saddle": 11, "with an estimated top": 1, "dropped, since a fragment of theirs falls apart by itself": 1}, "layers": 4}, "how_steps_are_given": "Each functional's list is the reaction energy and the barrier (electronic, in eV), and log10 of the rate constant per second at 200, 300 and 400 °C. All are for the bare face, and count from reactants that lie apart, so crowding changes them. A rate is the constant times each reactant's coverage, and a landing's is for one site at its dose's pressure. The bonds and the prefactor are rev-vdW-DF2's, and the prefactor goes with the electronic barrier at 300 °C. The lists of fastest steps rank only scissions, chosen transfers and desorption, and not additions or most other reverse steps, which may be faster.", "cycle": {"simulation": "rev-vdW-DF2's at 275 °C", "outcome": "self-limited growth", "its last cycle's balance for each Cu atom, to two figures, without traces but with side reactions, which an endless supply of gas can make huge": "0.13 [CuCl]3(g) + 0.15 [CuCl]4(g) + 0.66 H2(g) + 0.087 O2(g) → Cu(s) + 0.97 HCl(g) + 0.17 H2O(g)", "route": "One closed route along that cycle's net flows, for one unit of Cu. Others run beside it, so its net reaction needn't be the balance. On balance this route takes up no O2.", "net": {"reaction": "1/4 [CuCl]4(g) + 1/2 H2(g) → Cu(s) + HCl(g)", "electronic energy, and free energy at 200, 300 and 400 °C with each gas at 1 bar, in eV": {"rev-vdW-DF2": [-0.13, -0.24, -0.27, -0.29], "r²SCAN+rVV10": [-0.23, -0.34, -0.36, -0.38], "optB88-vdW": [-0.07, -0.18, -0.2, -0.22], "RPBE": [0.07, -0.04, -0.06, -0.08]}, "agreement": "The functionals agree on the sign at 300 °C, where they differ by up to 0.30 eV, or 135% of its mean size.", "by_other_methods": {"about": "Enthalpy at 298 K, partly from measurement. The gases and the solid's free atoms are in each method, in Gaussians, with rev-vdW-DF2's vibrations. The atoms condense by their elements' measured enthalpies of sublimation (CRC Handbook, 2000), and a compound forms from its elements in rev-vdW-DF2. It has no spin–orbit coupling, whose lowering of a heavy atom would put deposition further downhill. No rate or simulation uses it. Against the tabulated enthalpies of 12 reductions of gaseous halides and oxides by H₂, the mean absolute error was 0.46 eV (20% of the mean size) in ωB97M-V, 0.55 (23%) in ωB97M(2) and 0.35 (15%) in CCSD(T). So ωB97M-V missed our pass mark (0.5 eV and 15%). On the 26 reactions by which the slabs' methods were checked, the mean absolute error was 0.72 eV (21% of the mean size) in ωB97M-V, 0.85 (25%) in ωB97M(2) and 0.32 (9.4%) in CCSD(T). On the 3 that burn ligands, the mean absolute error was 1.68 eV (2.7% of the mean size) in ωB97M-V, 1.68 (2.7%) in ωB97M(2) and 0.32 (2.1%) in CCSD(T) (on the 1 that gave a value). No scored case had Rh or Ir.", "enthalpy_at_25_°C_eV": {"CCSD(T)": 0.22, "ωB97M-V": 0.03, "ωB97M(2)": 0.22}}}, "doses": [{"dose": "[CuCl]3", "sum": "1/4 [CuCl]4(g) → Cu(s) + Cl*", "steps": [{"step": "[CuCl]4(g) → 4 CuCl*", "times": "1/4", "rev-vdW-DF2": [-1.95, 0.0, 3.5, 3.3, 3.1], "r²SCAN+rVV10": [-2.77, 0.0, 3.6, 3.4, 3.2], "optB88-vdW": [-2.06, 0.0, 3.5, 3.4, 3.1], "RPBE": [0.03, 0.03, -1.7, -1.7, -1.8]}, {"step": "CuCl* → Cu* + Cl*", "rev-vdW-DF2": [0.05, 0.18, 10.5, 10.8, 11.1], "r²SCAN+rVV10": [0.04, 0.18, 10.4, 10.8, 11.0], "optB88-vdW": [0.07, 0.19, 10.4, 10.8, 11.0], "RPBE": [0.14, 0.25, 9.7, 10.2, 10.5], "bonds_at_the_saddle": "Cu–Cl 3.08 Å", "log10_prefactor": 12.4}, {"step": "Cu* → Cu(s)", "reaction_energy_eV": {"rev-vdW-DF2": -0.81, "r²SCAN+rVV10": -0.97, "optB88-vdW": -0.76, "RPBE": -0.7}}]}, {"dose": "H2", "sum": "1/2 H2(g) + Cl* → HCl(g)", "steps": [{"step": "H2(g) → H2*", "times": "1/2", "rev-vdW-DF2": [-0.04, 0.0, 5.8, 5.7, 5.7], "r²SCAN+rVV10": [-0.05, 0.0, 5.8, 5.7, 5.7], "optB88-vdW": [-0.05, 0.0, 5.8, 5.7, 5.7], "RPBE": [0.02, 0.02, 5.8, 5.7, 5.7]}, {"step": "H2* → 2 H*", "times": "1/2", "rev-vdW-DF2": [-0.37, 0.55, 4.8, 5.6, 6.2], "r²SCAN+rVV10": [-0.67, 0.33, 7.1, 7.5, 7.7], "optB88-vdW": [-0.27, 0.67, 3.5, 4.6, 5.3], "RPBE": [-0.19, 0.75, 2.7, 3.9, 4.7], "bonds_at_the_saddle": "H–H 1.00 Å", "log10_prefactor": 10.4}, {"step": "Cl* + H* → HCl*", "rev-vdW-DF2": [1.12, 1.33, 0.5, 2.9, 4.6], "r²SCAN+rVV10": [1.51, 1.6, -2.3, 0.6, 2.6], "optB88-vdW": [1.08, 1.33, 0.6, 3.0, 4.6], "RPBE": [0.76, 1.2, 2.0, 4.1, 5.7], "bonds_at_the_saddle": "Cl–H 1.61 Å", "log10_prefactor": 14.7}, {"step": "HCl* → HCl(g)", "rev-vdW-DF2": [0.19, 0.19, 11.7, 11.9, 12.0], "r²SCAN+rVV10": [0.25, 0.25, 11.0, 11.4, 11.6], "optB88-vdW": [0.22, 0.22, 11.3, 11.6, 11.8], "RPBE": [-0.05, 0.0, 13.0, 13.1, 13.1], "log10_prefactor": 13.5}]}]}, "competing_reactions": {"fastest_steps_of_each_reactant_and_ligand": {"CuCl*": [{"step": "CuCl* → Cu* + Cl*", "values": "as above"}, {"step": "CuCl* + H* → Cu* + HCl*", "note": "Its top isn't a converged saddle, but is held where a learned potential's was.", "rev-vdW-DF2": [1.18, 1.18, 1.7, 4.0, 5.6], "r²SCAN+rVV10": [1.54, 1.54, -1.8, 1.1, 3.2], "optB88-vdW": [1.15, 1.16, 2.0, 4.2, 5.8], "RPBE": [0.9, 1.0, 3.7, 5.6, 7.0], "log10_prefactor": 14.4}, {"step": "CuCl* → CuCl(g)", "rev-vdW-DF2": [2.44, 2.44, -9.7, -5.3, -2.2], "r²SCAN+rVV10": [2.93, 2.93, -14.9, -9.6, -5.9], "optB88-vdW": [2.47, 2.47, -9.9, -5.5, -2.4], "RPBE": [1.69, 1.69, -1.7, 1.3, 3.4], "log10_prefactor": 16.2}], "O2*": [{"step": "O2* → 2 O*", "rev-vdW-DF2": [-2.51, 0.09, 12.3, 12.4, 12.5], "r²SCAN+rVV10": [-2.81, 0.12, 12.0, 12.2, 12.4], "optB88-vdW": [-2.51, 0.08, 12.4, 12.6, 12.6], "RPBE": [-2.35, 0.13, 11.9, 12.1, 12.3], "bonds_at_the_saddle": "O–O 1.74 Å", "log10_prefactor": 13.3}, {"step": "O2* → O2(g)", "rev-vdW-DF2": [0.99, 0.99, 6.3, 8.0, 9.2], "r²SCAN+rVV10": [1.16, 1.16, 4.5, 6.6, 8.0], "optB88-vdW": [1.06, 1.06, 5.6, 7.4, 8.7], "RPBE": [0.18, 0.18, 13.0, 13.1, 13.1], "log10_prefactor": 16.8}], "H2*": [{"step": "H2* → H2(g)", "rev-vdW-DF2": [0.04, 0.04, 11.2, 11.1, 11.0], "r²SCAN+rVV10": [0.05, 0.05, 11.1, 11.1, 11.0], "optB88-vdW": [0.05, 0.05, 11.1, 11.0, 11.0], "RPBE": [-0.02, 0.0, 11.9, 11.6, 11.5], "log10_prefactor": 11.4}, {"step": "H2* → 2 H*", "values": "as above"}, {"step": "H2* + Cl* → HCl* + H*", "rev-vdW-DF2": [0.75, 1.03, -0.1, 1.6, 2.8], "r²SCAN+rVV10": [0.83, 1.03, 0.0, 1.7, 2.9], "optB88-vdW": [0.81, 1.11, -0.9, 1.0, 2.2], "RPBE": [0.57, 1.09, -0.7, 1.1, 2.3], "bonds_at_the_saddle": "H–H 1.08 Å, H–Cl 1.59 Å", "log10_prefactor": 10.7}]}, "the_precursor_alone": {"about": "One dose and purge of the precursor on the clean face at 400 °C, in rev-vdW-DF2's simulation.", "gases_given_off_less_taken_up_per_nm2": {"[CuCl]3(g)": -1.6, "[CuCl]4(g)": -0.59, "CuCl(g)": -0.21}, "left_on_each_nm2": {"Cl*": 7.4}, "one_of_its_routes": "[CuCl]3(g) → 3 Cu(s) + 3 Cl*", "steps": [{"step": "[CuCl]3(g) → 3 CuCl*", "rev-vdW-DF2": [-1.77, 0.0, 2.9, 3.3, 3.4], "r²SCAN+rVV10": [-2.42, 0.0, 2.6, 3.0, 3.3], "optB88-vdW": [-1.87, 0.0, 2.8, 3.2, 3.4], "RPBE": [-0.22, 0.0, 2.0, 2.0, 2.0]}, {"step": "CuCl* → Cu* + Cl*", "times": "3", "values": "as above"}, {"step": "Cu* → Cu(s)", "times": "3", "values": "as above"}]}, "by_thermodynamics": {"about": "Each reactant's most favourable overall reaction by itself or with the film, whatever its rate, among the calculated solids and this network's gases, by rev-vdW-DF2's free energy at 300 °C.", "[CuCl]3": {"reaction": "[CuCl]4(g) → 4 CuCl(s)", "electronic energy, and free energy at 200, 300 and 400 °C with each gas at 1 bar, in eV": {"rev-vdW-DF2": [-1.08, -0.29, -0.14, 0.01], "r²SCAN+rVV10": [-1.72, -0.92, -0.77, -0.62], "optB88-vdW": [-1.43, -0.63, -0.48, -0.33], "RPBE": [1.23, 2.03, 2.17, 2.32]}, "agreement": "The functionals disagree on the sign at 300 °C, where they differ by up to 2.94 eV, or 330% of its mean size."}, "O2": {"reaction": "4 Cu(s) + O2(g) → 2 Cu2O(s)", "electronic energy, and free energy at 200, 300 and 400 °C with each gas at 1 bar, in eV": {"rev-vdW-DF2": [-2.82, -2.08, -1.93, -1.79], "r²SCAN+rVV10": [-2.95, -2.21, -2.06, -1.92], "optB88-vdW": [-3.21, -2.47, -2.33, -2.18], "RPBE": [-1.99, -1.24, -1.1, -0.95]}, "agreement": "The functionals agree on the sign at 300 °C, where they differ by up to 1.23 eV, or 66% of its mean size."}, "H2": "none"}, "decomposition_in_the_gas": {"method": "Single points in Gaussian bases in our DFT code, on PBE0-D3(BJ) structures, for the single steps that a search with the learned potential OrbMol-v2 found likeliest. Saddles have transition-state theory's rates, and bonds that break without one a ceiling, from rejoining at every collision. The rates are for 10 Pa of the vapour in 100 Pa of N2, and are forward ones alone, so less is lost where the products rejoin. Surfaces, chains and routes of several steps aren't counted, and can be far faster. Against 5 measured rates of silanes' and aluminium alkyls' eliminations at high pressure, the rates were off by a mean factor of 18.1 in ωB97M-V, 19.8 in PBE0-D3(BJ) and 86.0 in r²SCAN-D4. As free-energy barriers, in ωB97M-V, 8 differences between them of over 0.2 eV (0.68 on average) were 29% off, and 100% had the right sign. So ωB97M-V missed our pass mark (tenfold, with differences under 50% off and 85% right in sign). No transition metal's rate was checked, nor the slowing at low pressure. These rates aren't in the simulation.", "[CuCl]3": {"fastest_at_400_°C": "CuCl → Cu + Cl", "doubts": ["These are the rates of the route through single CuCl alone, and neither the vapour's rate nor a ceiling on it: at 300 °C it's mostly oligomers, which may decompose far faster by themselves."], "log10 of the calculated channels' forward rate per second at 200, 300 and 400 °C": {"ωB97M-V": [-45.8, -35.2, -27.9], "PBE0-D3(BJ)": [-34.2, -27.0], "r²SCAN-D4": [-48.6, -37.5, -29.8], "ωB97M(2)": [-47.5, -36.6, -29.0]}, "notes_on_the_results": {"doubts": ["The splitting of Cu2Cl2 or Cu3Cl3 or Cu4Cl4 isn't counted as decomposition. In ωB97M-V, under 0.1% of the formula units in 10 Pa are single CuCl at 100 °C, and under 0.1% at 400 °C. The total lacks their reactions with each other, and the oligomers' own channels."]}}, "O2": {"fastest_at_400_°C": "O2 → 2 O", "log10 of a ceiling on the calculated channels' forward rate per second at 200, 300 and 400 °C": {"ωB97M-V": [-48.3, -38.7, -32.0], "PBE0-D3(BJ)": [-49.1, -39.4, -32.5], "r²SCAN-D4": [-51.4, -41.2, -34.1], "ωB97M(2)": [-47.9, -38.4, -31.7], "CCSD(T)": [-45.8, -36.6, -30.2]}}, "H2": {"fastest_at_400_°C": "H2 → 2 H", "log10 of a ceiling on the calculated channels' forward rate per second at 200, 300 and 400 °C": {"ωB97M-V": [-39.8, -31.6, -25.8], "PBE0-D3(BJ)": [-38.0, -30.1, -24.5], "r²SCAN-D4": [-39.4, -31.3, -25.6], "ωB97M(2)": [-39.8, -31.6, -25.8], "CCSD(T)": [-40.2, -31.9, -26.1]}}}}, "simulated_growth": {"about": "Simulated every 25 °C. Growth is the metal's atoms a nm² in the last cycle, and counts from 0.15. It's unlimited, as in chemical vapour deposition, if it's over 30 or if a dose of the precursor by itself still deposits over a quarter as much after 200 to 1,900 s of it, on the shared steps, which lack any traps or routes that this cycle's add. That deposit may then still be changing, by tenfold or more. What one reactant deposits otherwise is named at about that share, and etching is a net loss of the metal. Such rates assume an endless supply of gas. Self-limited growth needn't be saturated, since the cycle may clear the residues that stop a reactant by itself. A window is where growth is self-limited, the metal's share of the deposit is within 9 at.% of the film's, the precursor doesn't go on depositing with its residues, and no foreign solid is named. One is named only if it's favoured at the end of every dose (in unlimited growth, of the precursor's), among the elements and the incomplete set of compounds, nearly all binary, that were calculated. The face also has to hold over one atom a nm² of each of its foreign elements, even if only in whole ligands, so a solid may be favoured within a window too. Of several, the one that gains most for each of its atoms is named, though another may be more stable. All four functionals put every checked deposition from a halide, a carbonyl or RuO4 too far uphill, by about half of its enthalpy's mean size, so a lack of growth, or etching, may be false even where they agree.", "doubt": "For this halide the functionals may err downhill. rev-vdW-DF2's enthalpy of 1/4 [CuCl]4(g) → Cu(s) + 1/2 Cl2(g) at 25 °C is 0.72 eV, 28% under ωB97M-V's 1.00 (which uses the metal's measured sublimation), and optB88-vdW's is near it. So their growth, above all by the precursor alone, may be false or begin too cold. In rev-vdW-DF2 CuCl's dose is over 10,000 times its vapour pressure at 50 °C, so it would probably just condense there. The model doesn't let it, so any growth there may be false. Near or below the simulated amounts of O*, DFT's layers rebuild the face or react, so their saturation is unsure, and a real face may go on reacting.", "rev-vdW-DF2": {"outcomes": {"50 to 75 °C": "no growth of Cu, with solid CuO favoured", "100 °C": "no growth of Cu, with solid Cu2O favoured", "125 to 475 °C": "self-limited growth", "500 to 650 °C": "unlimited growth"}, "°C": [100, 150, 200, 250, 300, 350, 400], "Cu in a cycle": [0, 0.67, 1.8, 5.0, 7.2, 6.2, 2.9], "Cu from the precursor alone": [0, 0, 0, 0, 0, 0, 0.013], "at_100_°C_where_the_cycles_give_no_growth": {"left_on_each_nm2": {"O*": 7.2}, "most_limiting_step": "H* + O* → OH*, in the dose and purge of H2. Its barrier on the bare face is 1.07 eV. Made ten times faster both ways, it raises the growth a few cycles later from 7.1e-08 to 9.9e-06, the most of 10 tried that pile up no residue. Over the last 20 of 200 more cycles the mean growth is 9.3e-06 with that haste, and 6.7e-08 without."}}, "r²SCAN+rVV10": {"outcomes": {"50 to 100 °C": "no growth of Cu, with solid CuO favoured", "125 °C": "no growth of Cu", "150 to 575 °C": "self-limited growth", "600 to 650 °C": "unlimited growth"}, "°C": [100, 150, 200, 250, 300, 350, 400], "Cu in a cycle": [0.02, 0.21, 0.76, 1.9, 3.8, 7.0, 7.5], "Cu from the precursor alone": [0, 0, 0, 0, 0, 0, 0], "at_125_°C_where_the_cycles_give_no_growth": {"left_on_each_nm2": {"Cl*": 7.2, "O*": 0.061}, "most_limiting_step": "Cl* + H* → HCl*, in the dose and purge of H2. Its barrier on the bare face is 1.60 eV. Made ten times faster both ways, it raises the growth a few cycles later from 0.1 to 0.33, the most of 10 tried that pile up no residue. Over the last 20 of 200 more cycles the mean growth is 0.33 with that haste, and 0.1 without."}}, "optB88-vdW": {"outcomes": {"50 to 150 °C": "no growth of Cu, with solid CuO favoured", "175 °C": "no growth of Cu, with solid Cu2O favoured", "200 to 500 °C": "self-limited growth", "525 to 650 °C": "unlimited growth"}, "°C": [100, 150, 200, 250, 300, 350, 400], "Cu in a cycle": [0, 0, 1.2, 3.2, 6.7, 4.4, 2.4], "Cu from the precursor alone": [0, 0, 0, 0, 0, 0, 0], "at_175_°C_where_the_cycles_give_no_growth": {"left_on_each_nm2": {"O*": 7.8}, "most_limiting_step": "H2* → 2 H*, in the dose and purge of H2. Its barrier on the bare face is 0.67 eV. Made ten times faster both ways, it raises the growth a few cycles later from 1.3e-07 to 0.97, the most of 11 tried that pile up no residue. Over the last 20 of 200 more cycles the mean growth is 0.9 with that haste, and 1.3e-07 without."}}, "RPBE": {"outcomes": {"50 to 200 °C": "no growth of Cu, with solid Cu2O favoured", "225 to 650 °C": "no growth of Cu"}, "°C": [100, 150, 200, 250, 300, 350, 400], "Cu in a cycle": [0, -0.0056, 0, 0, 0, 0, 0], "Cu from the precursor alone": [0, 0, 0, -0.013, 0, 0, 0], "still_changing_in_the_last_cycle": "175 °C", "at_400_°C_where_the_cycles_give_no_growth": {"left_on_each_nm2": {}, "most_limiting_step": "Cl* → Cl(g), in the dose and purge of [CuCl]3. Its barrier on the bare face is 2.82 eV. Made ten times faster both ways, it raises the growth a few cycles later from 7.1e-06 to 5.2e-05, the most of 12 tried that pile up no residue. Over the last 20 of 200 more cycles the mean growth is 5.2e-05 with that haste, and 7.1e-06 without."}}, "rev-vdW-DF2, if every adsorbate crowds every other": {"50 to 350 °C": "no growth of Cu, with solid CuO favoured", "375 to 475 °C": "self-limited growth", "500 to 650 °C": "unlimited growth"}, "rev-vdW-DF2, if a metal atom can join or leave the film with one halogen, as at a kink": {"50 to 75 °C": "no growth of Cu, with solid CuO favoured", "100 °C": "no growth of Cu, with solid Cu2O favoured", "125 to 475 °C": "self-limited growth", "500 to 650 °C": "unlimited growth"}}, "one_simulated_cycle": {"about": "Cycle 3 of rev-vdW-DF2's simulation at 275 °C, on each nm². Only the largest amounts are given.", "doses": [{"dose": "[CuCl]3", "gases_given_off_less_taken_up": {"[CuCl]4(g)": -1.1, "[CuCl]3(g)": -0.91}, "left_after_its_purge": {"Cl*": 7.2}}, {"dose": "O2", "gases_given_off_less_taken_up": {"O2(g)": -0.6, "Cl2(g)": 0.11, "CuCl(g)": 0.019}, "left_after_its_purge": {"Cl*": 7.0, "O*": 1.2}}, {"dose": "H2", "gases_given_off_less_taken_up": {"HCl(g)": 6.7, "H2(g)": -4.5, "H2O(g)": 1.2}, "left_after_its_purge": {"Cl*": 0.34}}]}, "simulated_window_up_to_400_°C": {"rev-vdW-DF2": "125 to 400 °C", "r²SCAN+rVV10": "150 to 400 °C", "optB88-vdW": "200 to 400 °C", "RPBE": "none", "agreement": "The functionals disagree on whether there is one.", "rev-vdW-DF2, if every adsorbate crowds every other": "375 to 400 °C", "rev-vdW-DF2, if a metal atom can join or leave the film with one halogen, as at a kink": "125 to 400 °C", "solids_within_a_cycle": "At 275 °C rev-vdW-DF2 favours solid CuO after O2, by 0.27 eV an atom. The model keeps such atoms on top, for another dose to remove, so a real film may be less pure, or that solid."}}